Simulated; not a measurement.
{"title": "HBr breaking its H–Br bond, on bare RuAl(110)", "sort": "an etchant's dissociation", "process": "chemical etching, by neutral molecules or atoms in a vacuum, with no ions, light or solvent", "equation": "the surface + HBr(g) → Br (on 2 Ru) + H (on 2 Ru)", "notation": "A star marks an atom that is bound to the rest of the solid, a dot a dangling bond, and (g) one molecule or atom in the gas.", "surface": "bare RuAl(110).", "molecules": ["HBr, hydrogen bromide"], "series": [{"series": "A molecule breaks one of its bonds on a bare surface (the surface: bare RuAl(110))", "what_changes": "the etchant", "here": "HBr"}, {"series": "A molecule breaks one of its bonds on a bare surface (the etchant: HBr)", "what_changes": "the surface and its site", "here": "bare RuAl(110)"}], "method": {"slab": "The slab was cut from the bulk crystal, with 4 atomic layers. The lowest 2 are held at the bulk's places. For this record DFT relaxed all but the 32 held atoms of the slab's 64 (Al₃₂Ru₃₂), in a periodic cell of 11.91 by 10.31 Å at 125° (1.00 nm²) that is 22.5 Å high.", "dft": "Plane-wave PAW DFT, with a cutoff of 510 eV (around which the plane waves fade out), a 3×3 mesh of k-points centred on Γ, Gaussian smearing of 0.2 eV and a dipole correction. Each gas is one molecule in a box, at the same cutoff. Structures were converged on r²SCAN+rVV10's own forces, to 0.03 eV/Å unless a doubt says otherwise, by our optimiser, in which a learned potential only chooses the next point. Each energy is then a single point with a search for lower electronic states, magnetic ones included. The values in rev-vdW-DF2 and RPBE are such single points on r²SCAN+rVV10's structures, and not those methods' own minima or saddles. RPBE has no dispersion term, so can put a state that dispersion binds, as it does a large adsorbed molecule, far too high.", "search": "Paths were searched with the potential PET-MAD (PET-MAD-S 1.6, learned from r²SCAN without spin), with D3(BJ) added. From 4 choices of reacting atoms it relaxed 80 poses with the bonds half made, tried to climb from 16 of them to saddles, and drove the bonds from 10 other starts, and found 10 paths, repeats included. The choices were of these sorts: with Br drawn to Ru and H to Ru; with Br drawn to Ru and H to Al; with Br drawn to Al and H to Ru; with Br drawn to Al and H to Al. One of the lowest paths was then tried in DFT. A lower path, or another reaction altogether, may exist. Any barrier between the gas and the path's start wasn't searched for in DFT. Beside those counts, a second search from 38 new starts, with another learned potential, offered DFT no further path. The lowest product was sought from poses of the whole gas, and then by 400 relaxations in another learned potential, with the fragments set down at random sites or as in like cases' products. DFT relaxed 4 of the forms that those searches gave. The times that are listed leave out those searches' runs on the potentials.", "zero_point_terms": "They are harmonic, from the vibrations of 4 atoms at and around the reacting bonds, with all the others held."}, "known_errors": ["This sort of step hasn't been checked against measurements. Where 17 saddles from the same search were set against experiments, mostly for small molecules on silicon and metals, r²SCAN+rVV10's energy from the gas was off by 0.38 eV on average (70% of their mean size), and too low in 16. In a related check of 14 measured bonds of H, O, Cl and I atoms to metals, r²SCAN+rVV10 overbound by a mean 12% (28% in the four with a halogen), where RPBE erred by 5%.", "In a random 44 steps with a whole barrier, a harder search from another seed moved that by a mean 0.04 eV (3%), and lowered no highest saddle by over 0.05 eV, but in two it found only a barrier 0.3 or 0.5 eV (5 or 48%) higher. Of eight with a partial or stray path, it lowered one by 1.05 eV (75% of those barriers' mean). Of 11 with no barrier, it gave a saddle in one. ", "Energies are electronic ones, extrapolated to no smearing, with no zero-point, thermal or entropy terms and no spin–orbit coupling. They hold for this slab and coverage, and the slab's size wasn't varied for this case."], "doubts": ["Some of these results are doubtful; see the notes after them."], "reacting_bonds": {"mechanism_searched": "One H–Br bond parts. The halves were drawn towards open atoms of the surface, but are free to end anywhere, or to part further.", "site_and_mechanism": "with Br drawn to Al and H to Al", "bonds_to_break": ["Br65–H66"], "pairs_that_the_search_drew_together": ["Al57–Br65", "Al59–H66"]}, "outcome": "No barrier was found along this path. DFT followed it downhill to the reacted state. It starts 0.19 eV below the reactants apart, with the gas's nearest atom 3.2 Å from one of the surface's.", "values": [{"quantity": "barrier from the path's start to its end", "definition": "No saddle was found, in r²SCAN+rVV10. The other methods didn't test that.", "eV": {"r²SCAN+rVV10": 0.0}}, {"quantity": "reaction energy", "definition": "The energy of the path's end less that of the reactants apart. It's negative where the step releases energy. The product is the minimum in which this path ends, and may not be the lowest.", "eV": {"r²SCAN+rVV10": -2.66, "rev-vdW-DF2": -2.42, "RPBE": -1.84}, "agreement": "The slab's 2 methods with dispersion agree on the sign, and span 0.24 eV, or 9% of r²SCAN+rVV10's value. RPBE, without dispersion, has the same sign as r²SCAN+rVV10.", "zero_point_term_to_add_eV": {"r²SCAN+rVV10": 0.01}}], "notes": ["A separate search over sites and conformers found no product of this equation alone that lies more than 0.05 eV below this path's.", "In rev-vdW-DF2 the atoms' moments differ much from r²SCAN+rVV10's in the surface before the step and the path's end.", "In RPBE the atoms' moments differ much from r²SCAN+rVV10's in the surface before the step and the path's end."], "states": {"about": "All of these are r²SCAN+rVV10's, unless a key names another method. An atom's number is its place in the cell, and a bonded neighbour is any atom within about 1.3 times the sum of the covalent radii, which at a saddle can be a mere contact. Energies count from the surface before the step, with any arriving gas far away. Stiff vibrations are the harmonic ones above 1300 cm⁻¹, of the atoms around the reacting bonds alone. Atoms' moments are Hirshfeld's. Where a molecule has no bound empty level, its LUMO is a state of its box. The dipole is the whole cell's, and is positive where its positive end is on top.", "in_order": [{"state": "the surface before the step", "is": "a minimum", "bonded_neighbours_Å": {"Al57": "Ru38 2.57, Ru36 2.57, Ru54 2.58, Ru52 2.58, Ru51 2.58, Ru49 2.58, Al44 2.96, Al41 2.97, Al59 2.98, Al63 2.98", "Al59": "Ru40 2.57, Ru38 2.57, Ru53 2.58, Ru51 2.58, Ru56 2.58, Ru54 2.58, Al43 2.96, Al46 2.97, Al57 2.98, Al61 2.98"}, "bader_charges_e": {"Al57": 1.72, "Al59": 1.72}, "moments_muB": {"cell": 0.06, "Al57": 0.01, "Al59": 0.01}, "work_function_eV": 4.83, "cell's_moment_by_method_muB": {"r²SCAN+rVV10": 0.1, "rev-vdW-DF2": 0.0, "RPBE": 0.0}, "dipole_e_Å": 0.0}, {"state": "the arriving gas", "is": "a molecule of HBr", "lengths_Å": {"Br65–H66": 1.42}, "stiff_vibrations_per_cm": [2637], "bonded_neighbours_Å": {"Br65": "H66 1.42", "H66": "Br65 1.42"}, "bader_charges_e": {"Br65": -0.13, "H66": 0.13}, "homo_lumo_gap_eV": {"r²SCAN+rVV10": 6.8}}, {"state": "the path's start", "is": "no minimum, but the point from which DFT's free relaxation began, as the potential's search placed it", "energy_eV": -0.19, "lengths_Å": {"Br65–H66": 1.43, "Al57–Br65": 4.31, "Al59–H66": 3.2}}, {"state": "the path's end", "is": "a minimum", "energy_eV": -2.66, "lengths_Å": {"Br65–H66": 3.25, "Al57–Br65": 3.13, "Al59–H66": 2.35}, "bonded_neighbours_Å": {"Al57": "Ru38 2.53, Ru36 2.54, Ru52 2.55, Ru54 2.55, Ru49 2.61, Ru51 2.61, Al44 2.90, Al41 2.93, Al63 2.96, Al59 2.97", "Al59": "Ru38 2.55, Ru40 2.56, Ru56 2.57, Ru54 2.57, Ru53 2.59, Ru51 2.60, Al43 2.94, Al46 2.96, Al57 2.97, Al61 2.99", "Br65": "Ru49 2.55, Ru51 2.56", "H66": "Ru51 1.76, Ru53 1.81"}, "bader_charges_e": {"Al57": 1.84, "Al59": 1.82, "Br65": -0.43, "H66": -0.3, "sum over the atoms from the gas": -0.72}, "moments_muB": {"cell": 0.92, "Al57": 0.01, "Al59": 0.01, "Br65": -0.02, "H66": 0.0}, "work_function_eV": 4.91, "dipole_e_Å": -0.04, "other_bonds_since_the_reactants": "Ru49–Br65, Ru51–Br65, Ru51–H66 and Ru53–H66 formed"}]}, "structures": {"about": "Positions in Å of the reacting groups and the atoms that hold them, with the vacuum along +z. The minima and saddles are r²SCAN+rVV10's. The slab is periodic in its plane, so two bonded atoms may be printed a cell apart.", "the path's start": "Ru49 2.98 4.21 12.30; Ru51 5.95 4.22 12.30; Ru53 8.93 4.21 12.30; Al57 4.46 6.32 12.28; Al59 7.45 6.32 12.28; Br65 5.62 6.35 16.44; H66 6.41 6.07 15.29", "the path's end": "Ru49 3.00 4.21 12.39; Ru51 5.93 4.21 12.46; Ru53 8.93 4.21 12.34; Al57 4.46 6.36 12.24; Al59 7.43 6.32 12.27; Br65 4.40 4.22 14.52; H66 7.44 4.25 13.37"}, "notes_on_the_results": {"doubts": ["In r²SCAN+rVV10 this slab is slightly lower with weak magnetic moments, which may be an artefact of the functional.", "DFT gives the path's end an imaginary vibration, of 220i cm⁻¹, so it may be no true minimum.", "The program warned of the electronic state or energy of the path's end (unconfirmed state)."]}, "run_times": ["search for the step's paths with the learned potential PET-MAD and D3(BJ) (66 atoms): 977 s on 16 vCPUs (AMD EPYC).", "starts for a second search with the learned potential PET-MAD and D3(BJ) (66 atoms): 208 s on 8 vCPUs (AMD EPYC).", "searches for saddles and their ends with a learned potential, and not DFT (66 atoms): 11 s on one shared H100.", "r²SCAN+rVV10 relaxation, with the learned potential PET-MAD choosing the steps, 5 runs (64 to 66 atoms): 86 to 2,299 s each on 16 vCPUs (AMD EPYC 9755, Intel Xeon, Intel Xeon 6975P-C).", "r²SCAN+rVV10 single point, with a search for lower electronic states, 7 runs (64 to 66 atoms): 1,014 to 1,897 s each on 16 vCPUs (AMD EPYC 9755, Intel Xeon, Intel Xeon 6975P-C).", "r²SCAN+rVV10 relaxation of a molecule in the DFT code, with the learned potential PET-MAD choosing the steps (2 atoms): 11 s on 8 vCPUs (AMD EPYC).", "r²SCAN+rVV10 single point of a molecule in the DFT code, with a search for lower electronic states (2 atoms): 13 s on 8 vCPUs (AMD EPYC).", "r²SCAN+rVV10 search for saddles and their ends in the DFT code, with the learned potential PET-MAD choosing the steps (66 atoms): 1,213 s on 16 vCPUs (AMD EPYC).", "rev-vdW-DF2 single point of a molecule in the DFT code, with a search for lower electronic states (2 atoms): 11 s on 8 vCPUs (AMD EPYC).", "RPBE single point of a molecule in the DFT code, with a search for lower electronic states (2 atoms): 6 s on 8 vCPUs (AMD EPYC).", "rev-vdW-DF2 single point, with a search for lower electronic states, 2 runs (64 to 66 atoms): 152 to 216 s each on 16 vCPUs (Intel Xeon).", "RPBE single point, with a search for lower electronic states, 2 runs (64 to 66 atoms): 185 to 233 s each on 16 vCPUs (Intel Xeon).", "r²SCAN+rVV10 force constants by finite differences in the DFT code, 2 runs (64 to 66 atoms): 480 to 1,288 s each on 16 vCPUs (AMD EPYC, Intel Xeon).", "r²SCAN+rVV10 force constants by finite differences in the DFT code (2 atoms): 19 s on 8 vCPUs (AMD EPYC)."]}